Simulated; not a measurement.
{"formula": "Ba2Ho(BO3)2Cl", "space_group": "P2_1/m", "property": "electric field gradients and quadrupole couplings", "method": {"name": "r²SCAN", "program": "our DFT code", "known_error": "In our tests on 74 crystals, 83 quadrupole couplings of various elements lay typically 10% from the measured ones, and within 25% four times in five, though small ones can be far off."}, "notes": ["The gradients are for atoms at rest. Vzz is the tensor's principal value of largest size. A coupling is the size of eQVzz/h, for the isotope's tabulated quadrupole moment Q (Stone, IAEA, INDC(NDS)-0833, 2021). A site's number counts its element's sites in the structure's order.", "Any hyperfine field from the 4f moments of Ho is left out.", "The remaining notes are on the crystal's structure and ground state.", "Ho is calculated as trivalent, with its 4f electrons held in the core, so their moment and levels are left out. Its PAW file is pslibrary's, regenerated with an added f projector that was set by agreement with VASP.", "The gap in r²SCAN is usually too narrow, but the 4f levels that are left out, above all Pr's and Tb's, can really lie inside a wide gap, and make the real one narrower still."], "caution": "Some of these results are doubtful; see the notes after them.", "values": {"sites": {"Ba1": {"Vzz_1e21_V_per_m2": -13.6, "asymmetry": 0.99, "isotope": "137Ba", "quadrupole_coupling_size_MHz": 77.5, "highest_NQR_line_MHz": 44.6}, "Ba2": {"Vzz_1e21_V_per_m2": -15.2, "asymmetry": 0.61, "isotope": "137Ba", "quadrupole_coupling_size_MHz": 86.9, "highest_NQR_line_MHz": 46.1}, "Ho": {"Vzz_1e21_V_per_m2": null}, "B1": {"Vzz_1e21_V_per_m2": 2.67, "asymmetry": 0.13, "isotope": "11B", "quadrupole_coupling_size_MHz": 2.62, "highest_NQR_line_MHz": 1.32}, "B2": {"Vzz_1e21_V_per_m2": 2.61, "asymmetry": 0.18, "isotope": "11B", "quadrupole_coupling_size_MHz": 2.57, "highest_NQR_line_MHz": 1.29}, "O1": {"Vzz_1e21_V_per_m2": -5.33, "asymmetry": 0.66, "isotope": "17O", "quadrupole_coupling_size_MHz": 3.3, "highest_NQR_line_MHz": 0.922}, "O2": {"Vzz_1e21_V_per_m2": -5.83, "asymmetry": 0.64, "isotope": "17O", "quadrupole_coupling_size_MHz": 3.61, "highest_NQR_line_MHz": 1.01}, "O3": {"Vzz_1e21_V_per_m2": -5.02, "asymmetry": 0.89, "isotope": "17O", "quadrupole_coupling_size_MHz": 3.11, "highest_NQR_line_MHz": 0.837}, "O4": {"Vzz_1e21_V_per_m2": -5.01, "asymmetry": 0.83, "isotope": "17O", "quadrupole_coupling_size_MHz": 3.1, "highest_NQR_line_MHz": 0.842}, "Cl": {"Vzz_1e21_V_per_m2": -1.34, "asymmetry": 0.76, "Vzz_axis": "at 66° to its shortest bond (to Ba)", "isotope": "35Cl", "quadrupole_coupling_size_MHz": 2.65, "highest_NQR_line_MHz": 1.45}}}, "structure": {"cell": {"a": 6.412, "b": 5.297, "c": 11.283, "beta": 96.17}, "sites": [["Ba", "2e", 0.0915, 0.25, 0.205], ["Ba", "2e", 0.3433, 0.25, 0.5757], ["Ho", "2e", 0.3484, 0.25, 0.9138], ["B", "2e", 0.6232, 0.25, 0.2733], ["B", "2e", 0.7898, 0.25, 0.9278], ["O", "2e", 0.4761, 0.25, 0.3531], ["O", "2e", 0.9938, 0.25, 0.9075], ["O", "4f", 0.2921, 0.5272, 0.764], ["O", "4f", 0.3255, 0.5303, 0.0649], ["Cl", "2e", 0.8513, 0.25, 0.5869]], "relaxed_in": "r²SCAN", "starting_structure": "a measured one from the Crystallography Open Database"}, "ground_state": {"method": "r²SCAN", "program": "our DFT code", "energy_above_hull_meV_per_atom": 0, "magnetic_order_without_4f_moments": "none"}, "notes_on_the_results": {"notes": ["In 10²¹ V/m², Vzz comes out as +4.04 (asymmetry 0.21) at Ho. That isn't given as a value, since the 4f electrons are frozen as a round shell, which leaves out their own gradient.", "By Löwdin's projections, Cl's p orbital along the axis of Vzz holds 1.84 electrons, and the two across it 1.83 each on average. These counts move charge from anions to cations, so they compare only between sites with like neighbours, and to about 0.03 electron. In our tests an imbalance of under 0.2 electron followed the gradient poorly.", "Where the asymmetry is near 1, Vzz's sign and axis say little."]}, "run_times": {"this_property": ["Our DFT code, r²SCAN single point with electric field gradients (24 atoms, 108 k-points): 13 s on 16 vCPUs (AMD EPYC).", "Our DFT code, r²SCAN single point (24 atoms, 108 k-points): 19 s on 16 vCPUs (AMD EPYC).", "Together these used 8.5 vCPU-minutes."]}}